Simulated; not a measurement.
{"formula": "InP", "space_group": "F-43m", "property": "point defect", "of": {"defect": "interstitial Na"}, "method": {"name": "DD-RSH-CAM supercell at one k-point, with the atoms relaxed from where r²SCAN+rVV10 left them after a search in PBEsol, and corrected for its size, with r²SCAN+rVV10's changes of energy in a larger supercell of 128 atoms", "program": "VASP 6.6.1, with our DFT code for the band gap and the permittivities, and pydefect 0.10.1 for the correction", "known_error": "This sort of defect wasn't checked systematically, but donors' levels deeper than 0.1 eV were 0.4 eV from measured ones on average, and anion vacancies' 0.2 eV; those tests had no larger supercell and no relaxation in the hybrid. This method failed a later check on impurities of many sorts, though it would have passed without the cases in Ge. It missed 6 of 24 measured levels, and we allowed at most a fifth. With each missed one put at a band edge, it was off by 19% of the gap on average, and a guess of mid-gap by 28%. That leaves out 82 more, which it hadn't settled or hadn't been run for. Of the 17 in hosts other than Ge it missed 3, and was off by 14%, against that guess's 25%."}, "notes": ["Charges from +1 to −1 were calculated, in a supercell of 54 atoms whose images lie 12.5 Å apart. There, at one mean-value k-point, away from Γ, VASP relaxed eight defect structures with PBEsol, and then, with r²SCAN+rVV10, the best at each charge that the defect held. A relaxation stops, often at its first step in the second functional, once it is predicted to gain under 4 meV more in the first or 8 meV in the second, and that gain is counted. One that runs out of steps may have up to 50 meV left. The size correction (after Kumagai and Oba) uses a static permittivity of 12.5.", "Only its likeliest places were calculated, so a lower one may have been missed. Only the nearest neighbours are listed, so longer bonds may be left out.", "A shallow level's depth isn't the hybrid's own, since the model takes its mass and permittivity from the study in r²SCAN."], "caution": "Some of these results are doubtful; see the notes after them.", "structure": {"cell": {"a": 5.886}, "sites": [["In", "4a", 0, 0, 0], ["P", "4c", 0.25, 0.25, 0.25]], "relaxed_in": "r²SCAN+rVV10", "starting_structure": "a measured one from the Crystallography Open Database"}, "values": {"host_band_gap_eV": 1.46, "stable_charges": [1, 0], "transition_levels": [{"charges": "+1/0", "above_valence_band_eV": 1.46, "below_conduction_band_eV": 0.0, "kind": "shallow donor"}]}, "ground_state": {"method": "r²SCAN+rVV10", "program": "our DFT code", "energy_above_hull_meV_per_atom": 0, "magnetic_order": "none"}, "notes_on_the_results": {"notes": ["VASP then relaxed the perfect cell and two of the defect's structures in DD-RSH-CAM, on the same lattice but without dispersion forces. The perfect cell's atoms hardly moved. The valence-band top is the perfect cell's highest level, moved by r²SCAN's step from its k-point to the true top, and the gap of 1.5 eV is DD-RSH-CAM's by our DFT code. DD-RSH-CAM's share of exact exchange falls from 100% at short range to 10% at long range, which is the inverse of the crystal's electronic permittivity, and is half way between at 0.4 Å.", "With r²SCAN+rVV10, VASP also relaxed the states that are stable or nearly so in a larger supercell, of 128 atoms whose images lie 16.6 Å apart, and corrected them likewise. That changed their energies by −0.02 eV at +1. DD-RSH-CAM wasn't run in that cell, and its energies at those charges are given the same changes.", "As the Fermi level rises through the gap, the defect's charge goes from +1 to 0. (+1/0) is shallow: no deeper state of its electron was found, and a hydrogen-like model with a calculated band mass of 0.097 free-electron masses binds it by under 0.01 eV. No negative state was found to be stable in the gap.", "Counting from the valence-band top, the study from r²SCAN+rVV10's energies, in HSE06's gap of 1.4 eV, has (+1/0) shallow, under 0.01 eV from the conduction-band bottom by a hydrogen-like model.", "At a charge of +1, it has 4 P at 2.60 Å and 6 In at 3.03 Å.", "In DD-RSH-CAM some of the charge is in a band at a charge of 0, so that state is left out.", "The defect's own relaxation in DD-RSH-CAM gained 0.00 eV at +1.", "These further numbers aren't settled. A state at a charge of 0 isn't counted, since some of the charge is in a band. If it is counted, then by DD-RSH-CAM's own states, at +1 and 0, (+1/0) lies 0.95 eV inside the conduction band. The energy of so spread an electron depends on the cell. At its one k-point, the perfect crystal's lowest empty level lies 1.26 eV above the conduction-band bottom, and the electron gains up to 0.17 eV by exchange with itself.", "The functionals r²SCAN+rVV10, HSE06 and DD-RSH-CAM agree that this defect can turn positive (a donor level), and that it is stable at a charge of +1 and 0. A level counts here however deep it is, and needn't dope the crystal. The one level that can be compared is (+1/0): r²SCAN+rVV10, HSE06 and DD-RSH-CAM make it shallow by the same hydrogen-like model, and differ by 1% of the gap. These results aren't independent: each hybrid starts from r²SCAN+rVV10's structures and spins and tries no other charge, and r²SCAN+rVV10 takes HSE06's band edges.", "Across a series of dopants between the atoms in this crystal, r²SCAN+rVV10, HSE06 and DD-RSH-CAM agree on the trend of the levels that all three give as values. Among 13 dopants, 31 pairs of those levels have the same charges and lie at least 5% of the gap apart in some functional, and all three put 31 of these pairs in the same order. That leaves out any level that one of them doesn't settle, on which they may agree less. On whether a dopant can turn positive, negative, both or neither anywhere in the gap, they agree for 12 of the 13 whose stable charges all three give.", "The remaining notes are on the crystal's structure and ground state.", "At its size, the gap in r²SCAN+rVV10 is typically 20 to 40% too narrow, by our tests, and can be under half the real one."]}, "run_times": {"this_property": ["Our DFT code, r²SCAN DFPT permittivity and Born charges with their ground state (2 atoms, 432 k-points, 2,000-point k-mesh for the density and further k-points of its own for the field's response): 9 s on 4 vCPUs (Intel Xeon).", "Our DFT code, RPA@r²SCAN dielectric matrix at one q-point with its ground state (2 atoms, 2×2×2 k-mesh, 458 empty bands, 150 eV screening cutoff): 2 s on 4 vCPUs (AMD EPYC).", "Our DFT code, DD-RSH-CAM single point (2 atoms, 7×7×7 k-mesh): 8 s on 16 vCPUs (AMD EPYC).", "Our DFT code, DD-RSH-CAM's screened stand-in single point with band energies (2 atoms, 7×7×7 k-mesh, bands at 2 k-points): 17 s on 16 vCPUs (AMD EPYC).", "Our DFT code, r²SCAN single point, 2 runs (2 atoms): 2 s (6×6×6 k-mesh) and 3 s (9×9×9 k-mesh) on 4 vCPUs (Intel Xeon).", "Our DFT code, r²SCAN single point with band energies, 3 runs (2 atoms): from 4 s (7×7×7 k-mesh, bands at 4 k-points) to 7 s (6×6×6 k-mesh, bands at 45 k-points) on 4 vCPUs, summing to 17 s.", "Our DFT code, HSE06 single point with band energies (2 atoms, 7×7×7 k-mesh, bands at 2 k-points): 11 s on 16 vCPUs (AMD EPYC).", "Our DFT code, r²SCAN DFPT Γ-point phonons, permittivity and Born charges with their ground state (2 atoms, 432 k-points, 2,000-point k-mesh for the density and further k-points of its own for the field's response): 14 s on 4 vCPUs (AMD EPYC).", "pydefect, finite-size charge corrections, 11 runs: 2 to 3 s each on 4 vCPUs, summing to 24 s.", "Its runs, timed or not, include those on the perfect crystal, and the semilocal search for the defect's structures."]}}